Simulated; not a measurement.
{"formula": "Mg2PdAl6", "space_group": "P-3m1", "property": "relaxed structure and formation energy", "method": {"name": "r²SCAN", "program": "dft", "known_error": "On alloys and other crystals with few anions or none in our tests, it missed measured formation enthalpies by 0.05 eV per atom and volumes by 1.5% on average. Its competing phases and elements may have used any of our builds. Put on one zero, their energies agreed within 0.13 meV per atom in nine of ten, but about one magnetic run in fifty ended in another state."}, "notes": ["A learned potential took the relaxation's first steps, and DFT finished it. No distortion of lower symmetry was looked for, except any that an order of spins or orbitals brings, so the crystal may be unstable against one.", "The hull is built from a list of measured and predicted phases of these elements, in the same method. Most of those were relaxed by a learned potential and then loosely by DFT, which in a few left the potential's cell as it was.", "In our tests the cohesive energies of 22 transition metals missed by 0.4 eV per atom on average, and a compound carries its elements' errors in proportion.", "The states at the Fermi level are averaged over about 0.1 eV.", "The formation energy is relative to hcp Mg, fcc Pd (ferromagnetic in r²SCAN, unlike the real metal; the moments lower that metal by about 10 meV per Pd atom) and fcc Al.", "Our list of phases has no other structure of this formula, so none was compared."], "structure": {"cell": {"a": 5.44, "c": 6.265}, "sites": [["Mg", "2d", "1/3", "2/3", 0.091], ["Pd", "1a", 0, 0, 0], ["Al", "6i", 0.1685, 0.8315, 0.6742]], "relaxed_in": "r²SCAN", "before_relaxation": {"source": "a calculated one from the Alexandria database", "space_group": "P-3m1", "cell": {"a": 5.457, "c": 6.343}, "sites": [["Mg", "2d", "1/3", "2/3", 0.0923], ["Pd", "1a", 0, 0, 0], ["Al", "6i", 0.169, 0.831, 0.6754]]}}, "values": {"formation_energy_eV_per_atom": -0.184, "energy_above_hull_meV_per_atom": 88, "cohesive_energy_eV_per_atom": 3.41, "band_gap_eV": 0.0, "states_at_fermi_level_per_eV_per_atom": 0.31, "unenhanced_sommerfeld_coefficient_mJ_per_K2_per_mol_of_atoms": 0.74, "density_g_per_cm3": 3.28, "volume_Å3_per_atom": 17.84, "magnetic_order": "none", "dimensions_of_bonding": 3, "is_polar": false, "nearest_neighbours_Å": {"Pd–Al": 2.59, "Mg–Al": 3.04}, "neighbours": {"Mg": "9 Al (3 at 3.04 and 6 at 3.09 Å), 3 Pd at 3.19 Å and 3 Mg at 3.34 Å", "Pd": "6 Al at 2.59 Å and 6 Mg at 3.19 Å [icosahedron]", "Al": "1 Pd at 2.59 Å, 6 Al (2 at 2.69, 2 at 2.70 and 2 at 2.75 Å) and 3 Mg (1 at 3.04 and 2 at 3.09 Å)"}, "lowest_mixture_of_other_formulas": [{"formula": "Mg2PdAl3", "space_group": "P6_3/mmc", "share_of_atoms": 0.667, "formation_energy_eV_per_atom": -0.408, "structure_is_from": "Alexandria"}, {"formula": "Al", "share_of_atoms": 0.333}], "energy_above_that_mixture_meV_per_atom": 88}, "notes_on_the_results": {"notes": ["No moments survive from a start with parallel spins."]}, "run_times": {"relaxation_and_ground_state": ["The learned potential PET-MAD, first guess at the structure, which DFT may not use (9 atoms): 9 s on 4 vCPUs (AMD EPYC).", "r²SCAN single point, 4 runs (9 atoms): from 5 s (288 k-points, light settings) to 11 s (648 k-points) on 4 vCPUs (AMD EPYC), summing to 32 s.", "r²SCAN relaxation, 2 runs (9 atoms): 6 s (288 k-points, 5 steps) and 7 s (648 k-points, 3 steps) on 16 vCPUs (AMD EPYC).", "r²SCAN single point with band energies (9 atoms, 7×7×7 k-mesh, bands at 189 k-points): 6 s on 16 vCPUs (AMD EPYC).", "Together these used 7.8 vCPU-minutes."]}}